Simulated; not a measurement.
{"formula": "V3Te4", "space_group": "C2/m", "property": "plasma frequency and Fermi velocity", "method": {"name": "r²SCAN", "program": "The DFT code and BoltzTraP2 26.3.1", "known_error": "In our tests on 28 metals, its plasma frequencies missed the measured ones by 13% in the median and were mostly too high, most of all in the magnets Fe and FeSn, at 1.7 and 2.6 times the measured."}, "notes": ["BoltzTraP2 interpolated the bands from 352 irreducible k-points. The sums over the Fermi surface are at 300 K, without spin–orbit coupling. The plasma frequency is Drude's, unscreened. All electrons are taken to have one mean free path λ, which isn't calculated. Correlations that make electrons heavier are left out.", "These are the figures of the magnetic order that is given, and can change much with that order.", "The remaining notes are on the crystal's structure and ground state.", "r²SCAN can give a metal moments that are too large, or that the real one lacks, and can choose the wrong order.", "r²SCAN's large moments on V made several metals' volumes over 5% too large in our tests."], "caution": "The crystal's structure or ground state is in some doubt; see the notes after the results.", "values": {"plasma_frequency_eV": 1.69, "rms_fermi_velocity_1e5_m_per_s": 2.06, "resistivity_times_mean_free_path_1e-16_ohm_m2": 40.3, "lowest_plasma_frequency_eV": 1.36, "highest_plasma_frequency_eV": 2.0, "resistivity_times_mean_free_path_along_best_axis_1e-16_ohm_m2": 26.7, "resistivity_times_mean_free_path_along_worst_axis_1e-16_ohm_m2": 60.7, "spin_polarisation_of_current_percent": 84}, "structure": {"cell": {"a": 14.044, "b": 3.995, "c": 6.932, "beta": 118.02}, "sites": [["V", "2a", 0, 0, 0], ["V", "4i", 0.2567, 0, 0.2873], ["Te", "4i", 0.1134, 0, 0.4518], ["Te", "4i", 0.3647, 0, 0.0253]], "relaxed_in": "r²SCAN", "starting_structure": "a measured one from the Crystallography Open Database"}, "ground_state": {"method": "r²SCAN", "program": "dft", "energy_above_hull_meV_per_atom": 0, "magnetic_order": "ferromagnetic", "kind_of_order_is_decided_in_this_method": false}, "notes_on_the_results": {"notes": ["The plasma frequency is 2.00 eV along b, 1.64 at 12° from the normal to the bc plane and 1.36 at 12° from c, with a root mean square of 1.69.", "The resistivity times λ is 26.7 × 10⁻¹⁶ Ω m² along b, 49.1 at 14° from the normal to the bc plane and 60.7 at 14° from c, with a harmonic mean of 40.3.", "The mean plasma frequency is 1.62 eV for the majority spin and 0.48 eV for the minority spin, which add in squares. In these sums the two spins have 0.62 and 0.01 states per eV and atom, with root-mean-square velocities of 1.99 and 5.74 × 10⁵ m/s. With one relaxation time, the current's spin polarisation is 84%, in favour of the majority spin.", "The remaining notes are on the crystal's structure and ground state.", "Its volume ends 10% larger and its cell's b ends 8% longer than in the measured structure from which it began, which is beyond the usual error.", "Learned potentials relaxed some other structures of this formula and put them higher, and DFT didn't calculate them, so one may still be lower.", "The magnetic order is undecided, since the lowest states are too close to rank with confidence."]}, "run_times": {"this_property": ["r²SCAN single point with band energies, 3 runs (7 atoms, 640 k-points, spin-polarised): from 30 s (bands at 137 k-points) to 30 s (bands at 320 k-points) on 16 vCPUs (AMD EPYC), summing to 90 s.", "BoltzTraP2, band interpolation and Boltzmann transport, 2 runs (7 atoms, 7 bands): 4 s (137 irreducible k-points) and 4 s (352 irreducible k-points) on 4 vCPUs (AMD EPYC).", "Together these used 25 vCPU-minutes."]}}